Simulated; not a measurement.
{"formula": "Na2S·5H2O", "space_group": "Cmcm", "property": "large polarons", "method": {"name": "r²SCAN+rVV10, by Fröhlich's model and Feynman's solution of it, from the band masses, the Born charges and the vibrations at Γ, with the response to a field in r²SCAN", "program": "dft", "known_error": "In our tests on six simple semiconductors and halides, the electrons' coupling lay within 20% of the value that follows from measurements in five (listed by Devreese, arXiv:cond-mat/0004497) and was half of it in CuCl (whose measured phonon we took from memory), and holes, edges of d or f bands and compounds of Pb, Bi or Po weren't tested."}, "notes": ["Masses are in electron masses, at the polar phonons' energy from each band edge, and α is the Fröhlich coupling. The model leaves out short-range forces, which can trap a carrier whatever its α.", "Here k is in the reciprocal vectors of the cell that is given.", "The remaining notes are on the crystal's structure and ground state.", "The gap in r²SCAN+rVV10 is typically 20 to 30% too narrow, by our tests."], "values": {"electron_frohlich_coupling": 2.35, "electron_polaron_binding_meV": 128, "electron_polaron_mass_m_e": 0.67, "hole_frohlich_coupling": null, "hole_polaron_binding_meV": null, "hole_polaron_mass_m_e": null, "mean_longitudinal_polar_phonon_meV": 53}, "structure": {"cell": {"a": 6.375, "b": 12.357, "c": 8.562}, "sites": [["Na", "4a", 0, 0, 0], ["Na", "4c", 0, 0.4546, 0.25], ["O", "4c", 0, 0.0919, 0.25], ["O", "16h", 0.2404, 0.3774, 0.074], ["H", "8g", 0.1237, 0.1386, 0.25], ["H", "16h", 0.1725, 0.3512, 0.5218], ["H", "16h", 0.1863, 0.1848, 0.6206], ["S", "4c", 0, 0.6867, 0.25]], "relaxed_in": "r²SCAN+rVV10", "starting_structure": "a measured one from the Crystallography Open Database"}, "ground_state": {"method": "r²SCAN+rVV10", "program": "dft", "energy_above_hull_meV_per_atom": 0, "magnetic_order": "none"}, "notes_on_the_results": {"notes": ["ε∞ is 2.59 and ε₀ is 5.57, and 1/ε∞ − 1/ε₀, as a mean over directions, is 0.203. The longitudinal polar modes that screen most lie between 17 and 419 meV. One mean stands for them only roughly.", "Electrons, at Γ: the conductivity mass is 0.42, and α uses ⟨√m⟩² = 0.42. Summed over the polar modes, α is 2.35, and with a mean phonon of 53 meV the length √(ħ/2mω) is 13.1 Å. The polaron is bound by 128 meV, and its mass is 0.67.", "Holes, at Γ: the conductivity mass is 6.9, and α uses ⟨√m⟩² = 8.6, over 2 bands. Summed over the polar modes, α is 10.54, and with a mean phonon of 52 meV the length √(ħ/2mω) is 2.9 Å. The polaron is bound by 767 meV, and its mass is 2800. With the band's anisotropy, the coupling is taken to add to the polaron's mass as α = 12.95 would in a round band. The bands' mixing, which is left out, would make the polaron heavier. By direction and band, the masses run from about 0.78 to 19 or more, so one mass stands for them only roughly. The polaron's binding and mass are unsure, since so strongly coupled a carrier may well trap itself and hop, which a large polaron's model doesn't describe. None of these numbers for the holes counts as a value, since in r²SCAN+rVV10 another valley at the zone-boundary point k = (0, 1, 0), or a flat stretch of the band, lies within 0.05 eV of their edge, and the model leaves that out."]}, "run_times": {"this_property": ["r²SCAN+rVV10 finite-difference Γ-point phonons with their ground state (36 atoms, 36 k-points): 2.1 min on 16 vCPUs (AMD EPYC).", "r²SCAN DFPT permittivity and Born charges with their ground state (36 atoms, 36 k-points, further k-points of its own for the field's response): 20 s on 16 vCPUs (AMD EPYC).", "r²SCAN+rVV10 single point with band energies, 3 runs (36 atoms, 36 k-points): from 6 s (bands at 4 k-points) to 9 s (bands at 56 k-points) on 16 vCPUs (AMD EPYC), summing to 21 s.", "Together these used 45 vCPU-minutes."]}}